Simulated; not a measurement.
{"formula": "NaMg4Pd5", "space_group": "P4/mmm", "property": "optical response and colour of a metal", "method": {"name": "r²SCAN", "program": "dft", "known_error": "In our tests on 21 metals, its reflectance near 633 nm missed the measured one by 4 percentage points in the median, but by 19 to 28 in copper, TiN and AuAl₂, and in an earlier test by 38 in VN."}, "notes": ["The spectrum is that of independent particles, without local fields or spin–orbit coupling. The free electrons' damping isn't calculated, but taken as 0.1 eV. The transitions between bands are smeared by 0.1 eV, and their lifetimes, which would smooth peaks and dips, are left out.", "A reflectance is a flat surface's at normal incidence, and the colour is that of its mirror reflection in daylight. They and ε are means over polarisations. The film is free-standing and has that mean ε, and the sunlight is AM1.5G. The sphere is far smaller than the wavelength, and a value for a range is a mean over photon energy.", "The lowest plasmon is taken as the first energy at which ε₁ rises through zero with an ε₂ under 2, or under 5 if that zero is sharp. The strongest peak of energy loss can lie far higher."], "values": {"unscreened_plasma_energy_of_free_electrons_eV": 5.9, "least_unscreened_plasma_energy_over_polarisations_eV": 5.46, "polarisation_of_plasmon_and_onset": "across c", "lowest_plasmon_eV": 6.8, "interband_onset_eV": null, "reflectance_percent": {"450 nm": 58, "550 nm": 64, "633 nm": 67, "650 nm": 68}, "permittivity_at_633_nm": {"ε1": -10, "ε2": 12}, "interband_ε2": {"0.5 eV": 83, "0.75 eV": 50, "1 eV": 27, "1.25 eV": 15, "1.5 eV": 13, "2 eV": 11, "3 eV": 6.4, "5 eV": 3.7}, "plasmonic_quality_−ε1/ε2_at_633_nm": 0.84, "colour_CIELAB": {"L*": 84, "a*": 0, "b*": 6, "C*": 6}, "sunlight_absorbed_by_an_opaque_piece_percent": 28, "daylight_through_a_10_nm_film_percent": 36, "width_of_hyperbolic_range_eV": 0.0, "absorption_of_a_small_sphere_in_water_um2_per_um3": {"400 to 700 nm": 28, "700 to 1350 nm": 4.4}, "mean_interband_ε2_from_800_to_2500_nm": 33}, "structure": {"cell": {"a": 3.05, "c": 17.471}, "sites": [["Na", "1a", 0, 0, 0], ["Mg", "2g", 0, 0, 0.2105], ["Mg", "2g", 0, 0, 0.4037], ["Pd", "1d", 0.5, 0.5, 0.5], ["Pd", "2h", 0.5, 0.5, 0.121], ["Pd", "2h", 0.5, 0.5, 0.3085]], "relaxed_in": "r²SCAN", "starting_structure": "a calculated one from the Alexandria database"}, "ground_state": {"method": "r²SCAN", "program": "dft", "energy_above_hull_meV_per_atom": 19, "magnetic_order": "none"}, "notes_on_the_results": {"notes": ["The free electrons' plasma energy is 5.90 eV (6.1 across c and 5.5 along c). The plasmon is given for light polarised across c, where the crystal conducts best. With the transitions between bands, the lowest plasmon lies at 6.80 eV, where that polarisation's ε₁ rises through zero and ε₂, with the free electrons' part, is 1.8. By axis, the lowest plasmons are: 6.80 eV across c and 7.09 eV along c.", "Up to 8 eV, the mean ε₂ of the transitions between bands has a local peak of 94 at 0.4 eV. For light polarised across c, the ε₂ of the transitions between bands is already over 1 at 0.3 eV, the lowest energy that is looked at, so no onset is given. A clear window, in which it stays under 1 just above the plasmon, is looked for only where the plasmon lies under 5 eV.", "At 633 nm, depending on the polarisation, it reflects 64% across c and 73% along c, a contrast of 9 points.", "The absorption of a small sphere of it in water has no strong, clear peak between 0.5 and 5 eV, but rises to 117 μm² per μm³ by 5 eV. The sphere's plasmon needs ε₁ near −3.5 and a small ε₂.", "From 6.81 eV to 7.09 eV, ε₁ is negative for one polarisation and positive for another. But to count as hyperbolic it has to be larger in size than ε₂ in both, and no such range is 0.05 eV wide. Within that stretch it comes nearest at 6.94 eV, where ε is 0.17 + 1.7i across c and −0.18 + 1.9i along c."]}, "run_times": {"this_property": ["r²SCAN single point with independent-particle optics (10 atoms, 392 k-points, 146 bands, k·p interpolation between the k-points): 2.6 min on 4 vCPUs (Intel Xeon)."]}}